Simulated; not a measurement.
{"formula": "C13H16I2N4O", "space_group": "P-1", "property": "orbital make-up of the electronic states", "method": {"name": "r²SCAN+rVV10, with Löwdin's projections of the states", "program": "our DFT code", "known_error": "In our tests on 61 crystals, our DFT code and VASP agreed within 0.05 eV on a centre and 1 point on a share nine times in ten, but another choice of orbitals often changes a share by 10 to 60% of itself, and typically moves a centre by 0.1 eV, or by 0.3 for an early metal's d and 0.7 for a metal's p."}, "notes": ["Our DFT code projects the states on free atoms' orbitals, made orthogonal by Löwdin's method, and our own script averages over energy, so counts and shares are approximate.", "A shell's centre is the mean energy of the middle 80% of its filled states, over all its element's atoms, and its marks are the means around their 10% and 90% points. Its count includes its share of the bonds, so a formally empty shell has one too.", "Energies are from the valence-band top, and states are counted down to −12 eV. A shell may have gaps between its marks, so its centre is a mean and needn't be a level. Weight in a distant band can pull a mark far out, and the centre too.", "The shares of the highest filled and the lowest empty state are means over any states that are degenerate with them. Those within 0.3 eV can differ, since a flatter band nearby can outweigh that state.", "The rest of the states lies in shells that aren't named, such as most elements' outer s, or in no orbital, as between the atoms.", "These states are calculated without spin–orbit coupling, which would split I 5p.", "The remaining notes are on the crystal's structure and ground state.", "In a crystal of molecules, the gap in r²SCAN+rVV10 was typically 35 to 45% narrower than by G₀W₀ in our tests.", "With spin–orbit coupling a gap in r²SCAN+rVV10 is usually too narrow, so it needn't be nearer the real one than the gap without."], "caution": "Some of these results are doubtful; see the notes after them.", "structure": {"cell": {"a": 7.702, "b": 10.423, "c": 10.434, "alpha": 102.4, "beta": 99.58, "gamma": 98.39}, "sites": [["C", "2i", 0.0161, 0.2168, 0.4137], ["C", "2i", 0.0565, 0.915, 0.6568], ["C", "2i", 0.0539, 0.9895, 0.3441], ["C", "2i", 0.0512, 0.7873, 0.9511], ["C", "2i", 0.0717, 0.6556, 0.9197], ["C", "2i", 0.1919, 0.885, 0.0305], ["C", "2i", 0.2287, 0.0294, 0.4163], ["C", "2i", 0.2537, 0.4844, 0.9335], ["C", "2i", 0.2556, 0.3909, 0.5552], ["C", "2i", 0.2936, 0.1604, 0.4864], ["C", "2i", 0.3374, 0.0641, 0.7896], ["C", "2i", 0.3533, 0.8494, 0.0798], ["C", "2i", 0.3662, 0.7147, 0.0476], ["H", "2i", 0.004, 0.886, 0.2915], ["H", "2i", 0.0312, 0.4254, 0.145], ["H", "2i", 0.061, 0.704, 0.5816], ["H", "2i", 0.0768, 0.1902, 0.0889], ["H", "2i", 0.1285, 0.4206, 0.8754], ["H", "2i", 0.1801, 0.9895, 0.0554], ["H", "2i", 0.1605, 0.4244, 0.6157], ["H", "2i", 0.269, 0.4507, 0.482], ["H", "2i", 0.2969, 0.8599, 0.717], ["H", "2i", 0.2974, 0.4532, 0.0252], ["H", "2i", 0.3137, 0.9553, 0.4181], ["H", "2i", 0.3561, 0.4813, 0.8726], ["H", "2i", 0.3863, 0.3979, 0.6174], ["H", "2i", 0.429, 0.1984, 0.5441], ["H", "2i", 0.4858, 0.6804, 0.0833], ["H", "2i", 0.4647, 0.0445, 0.1728], ["O", "2i", 0.2843, 0.1699, 0.8009], ["N", "2i", 0.1855, 0.2505, 0.4837], ["N", "2i", 0.2276, 0.6232, 0.9692], ["N", "2i", 0.2345, 0.9407, 0.7213], ["N", "2i", 0.4916, 0.949, 0.1573], ["I", "2i", 0.2204, 0.6575, 0.3303], ["I", "2i", 0.4549, 0.2855, 0.2301]], "relaxed_in": "r²SCAN+rVV10", "starting_structure": "a measured one from the Crystallography Open Database"}, "values": {"filled_shells": {"C 2p": {"electrons_per_atom": 2.6, "centre_eV": -5.95, "lower_mark_eV": -9.3, "upper_mark_eV": -2.4}, "H 1s": {"electrons_per_atom": 0.6, "centre_eV": -6.59, "lower_mark_eV": -9.8, "upper_mark_eV": -4.5}, "O 2p": {"electrons_per_atom": 4.6, "centre_eV": -3.92, "lower_mark_eV": -7.2, "upper_mark_eV": -1.9}, "N 2p": {"electrons_per_atom": 3.0, "centre_eV": -6.52, "lower_mark_eV": -10.1, "upper_mark_eV": -1.8}, "I 5p": {"electrons_per_atom": 5.7, "centre_eV": -0.45, "lower_mark_eV": -0.9, "upper_mark_eV": -0.1}}, "shares_within_0.3_eV_of_the_valence_band_top_percent": {"I 5p": 89, "C 2p": 6, "N 2p": 2, "H 1s": 1, "the rest": 2}, "shares_within_0.3_eV_of_the_conduction_band_bottom_percent": {"C 2p": 69, "N 2p": 22, "H 1s": 2, "I 5p": 2, "O 2p": 1, "the rest": 4}, "shares_of_the_highest_filled_state_percent": {"I 5p": 84, "C 2p": 10, "N 2p": 4, "the rest": 1}, "shares_of_the_lowest_empty_state_percent": {"C 2p": 69, "N 2p": 22, "H 1s": 3, "I 5p": 1, "O 2p": 1, "the rest": 4}}, "ground_state": {"method": "r²SCAN+rVV10", "program": "our DFT code", "energy_above_hull_meV_per_atom": 191, "magnetic_order": "none"}, "notes_on_the_results": {"notes": ["What a shell has below the lowest energy that is counted, as in the 2s bands of N, O and F, is left out, so its count can be short. That limit may run through a band here, so the marks and centres of N 2p may depend on it."]}, "run_times": {"this_property": ["Our DFT code, r²SCAN+rVV10 single point with density of states (72 atoms, 36 k-points, 288-point k-mesh for the density of states): 6.5 min on 16 vCPUs (Intel Xeon)."]}}